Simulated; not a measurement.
{"material": "amorphous N₃₆C₃₅Si₂₉ at 2.783 g/cm³", "nominal_atomic_percent": {"C": 35.0, "N": 36.0, "Si": 29.0}, "how_its_cells_were_made": "Learned potentials (NEPs) cooled 6 melts of about 100 atoms (starting temperature 4000 to 4600 K) at 8.8 to 10 K/ps, at the stated density. Of several coolings of each, the amorphous one of lowest energy was annealed by the learned potential PET-MAD. The amorphous ones were 6 from NEP89. VASP, in r²SCAN+rVV10 without spin, then relaxed each glass's atoms at 0 K. Springs hindered gas molecules from forming while it was hot. The density is an input. So fast a quench leaves far more dangling bonds than a real film has, and the composition may really crystallise or unmix.", "cells": 6, "density": {"method": "It's an input.", "g_per_cm3": 2.78}, "pressure": {"method": "The static pressure at that density, in r²SCAN+rVV10 by our DFT code.", "known_error": "It was within 1.5 GPa of VASP's in 19 films. It depends on the quench, and isn't a prediction of a deposited film's stress.", "gpa": -3.1}, "thermal_conductivity": {"method": "Calculated by the harmonic theory of Allen and Feldman, in r²SCAN+rVV10 without spin, by our plane-wave PAW DFT code. That relaxed each cell's atoms again at its volume, to 0.003 eV/Å, and found its force constants by perturbation theory, at 500 eV and the k-point (¼, ¼, ¼). They were interpolated to 4×4×4 wavevectors. The long-ranged forces of the Born charges are left out in every cell, and the levels there are smeared by 0.05 eV. A mode's diffusivity sums its couplings to the others by the heat flux, and we gave that sum's delta function a Gaussian's standard deviation of 2 to 2.1 meV, which is four spacings of the lower half of the modes. The modes have Bose–Einstein statistics, and the structure is frozen at every temperature. Anharmonicity, the long free paths of sound waves, any electrons' heat and a film's interfaces are left out.", "known_error": "It failed its check, and can read far too low. For 17 films of silicon nitride, silicon and carbon at room temperature, it gave a median 0.7 of the measured value, and 0.4 to 1.0 for eight in ten. It told them apart no better than one constant does. Hydrogenated silicon came out at a third of the measured value, and a bulk diamond-like carbon at under a tenth. Three carbon films read 0.8 to 1.5 at room temperature, and 0.4 to 0.9 at 100 K.", "numerical_tests": "In tests on ten networks' cells, more k-points moved the value at 300 K by 1% or less, and the Born charges' forces by up to 3%. Twice the atoms raised silicon's by 11%. VASP's force constants, with our own sum, agreed within about 1% in one cell.", "cautions": ["Some of these results are doubtful; see the notes after them."], "at_300_k_w_per_m_k": 1.34, "its_standard_error_over_the_cells": 0.01, "by_cell_at_300_k_w_per_m_k": {"1": 1.37, "2": 1.37, "3": 1.31, "4": 1.31, "5": 1.32, "6": 1.36}, "thermal_diffusivity_at_300_k_mm2_per_s": 0.661, "by_temperature_w_per_m_k": {"100 K": 0.475, "150 K": 0.785, "200 K": 1.03, "250 K": 1.21, "300 K": 1.34, "400 K": 1.51, "500 K": 1.61, "600 K": 1.67}, "notes_on_the_results": {"cautions": ["In cell 4, some interpolated modes away from Γ are imaginary, and are left out.", "In every cell, halving or doubling the Gaussian changes the value at 100 K by 18 to 22%.", "Cell 1: Its response to a field was very uneven, or off by over 10% by the program's estimate, so it was run again without the field.", "Cell 2: Its response to a field was very uneven, or off by over 10% by the program's estimate, so it was run again without the field."]}}, "minimum_thermal_conductivity": {"method": "Cahill and Pohl's formula, for comparison, with the speeds of sound from Voigt's averages of VASP's r²SCAN+rVV10 elastic constants. For those a learned potential proposed how the ions follow a strain.", "known_error": "For 17 films, the value at 300 K was a median 0.75 of the measured one, and 0.55 to 1.5 for eight in ten. It told them apart no better than one constant does.", "longitudinal_and_transverse_speeds_km_per_s": [10.3, 5.98], "at_300_k_w_per_m_k": 1.6, "at_high_temperature_w_per_m_k": 2.6}, "thermodynamics": {"method": "Our harmonic sums over the same r²SCAN+rVV10 modes of our DFT code, at constant volume.", "known_error": "They weren't checked against measurements. They leave out anharmonicity, expansion, the glass transition and the configurational entropy.", "heat_capacity_j_per_g_k": {"100 K": 0.153, "150 K": 0.31, "200 K": 0.465, "250 K": 0.606, "300 K": 0.727, "400 K": 0.916, "500 K": 1.05, "600 K": 1.14}, "vibrational_entropy_at_300_k_j_per_k_and_mole_of_atoms": 8.84, "zero_point_energy_mev_per_atom": 124.0}, "vibrations": {"method": "Our sums over the same harmonic r²SCAN+rVV10 modes and Allen–Feldman diffusivities of our DFT code, with the cells pooled. A participation ratio is 1 where all atoms share a mode's energy equally.", "known_error": "They weren't checked against measurements. In four cells of various glasses, VASP's wavenumbers agreed within about 5 cm⁻¹ (root mean square). So small a cell describes the lowest band poorly, and overstates a localised mode's participation ratio.", "columns": ["per cent of the modes", "their mean diffusivity in mm²/s", "per cent of the conductivity at 300 K", "their mean participation ratio at Γ"], "by_wavenumber_per_cm": {"0 to 200": [5.7, 1.554, 25.5, 0.43], "200 to 400": [21.7, 0.805, 43.7, 0.46], "400 to 600": [20.8, 0.54, 21.7, 0.45], "600 to 800": [17.7, 0.274, 6.4, 0.34], "800 to 1000": [17.1, 0.166, 2.3, 0.23], "1000 to 1200": [8.5, 0.081, 0.3, 0.13], "1200 to 1400": [4.7, 0.04, 0.0, 0.09], "1400 to 1600": [2.8, 0.02, 0.0, 0.05], "1600 to 1800": [0.5, 0.011, 0.0, 0.04], "1800 to 2000": [0.1, 0.0, 0.0, 0.02], "2000 to 2200": [0.2, 0.0, 0.0, 0.02], "2200 to 2400": [0.1, 0.0, 0.0, 0.03]}}, "run_times": ["r²SCAN+rVV10 relaxation, perturbation theory with a field and Allen–Feldman sums in our DFT code, 2 runs (100 atoms): 555 to 592 s each on 16 vCPUs (AMD EPYC).", "r²SCAN+rVV10 relaxation, perturbation theory and Allen–Feldman sums in our DFT code, 6 runs (100 atoms): 406 to 485 s each on 16 vCPUs (AMD EPYC)."]}